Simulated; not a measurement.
{"formula": "Fe3(PO4)2", "space_group": "P2_1/c", "property": "relaxed structure and formation energy", "method": {"name": "r²SCAN+U (U = 2.5 eV on Fe)", "program": "dft", "known_error": "On oxides and halides with a U in our tests, it missed measured formation enthalpies by 0.03 eV per atom and volumes by 1% on average. Its competing phases and elements may have used one too. Put on one zero, their energies agreed within 0.13 meV per atom in nine of ten, but about one magnetic run in fifty ended in another state."}, "notes": ["A learned potential took the relaxation's first steps, and DFT finished it. No distortion of lower symmetry was looked for, except any that an order of spins or orbitals brings, so the crystal may be unstable against one.", "The hull is built from a list of measured and predicted phases of these elements, in the same method. Most of those were relaxed by a learned potential and then loosely by DFT, which in a few left the potential's cell as it was.", "The energies of the metals with a U, and of O₂, F₂ and Cl₂, each have a shift that is fitted to measured formation enthalpies.", "A label such as Fe1 counts that element's sites, in the structure's order.", "The formation energy is relative to Fe's fitted energy, black P (measured enthalpies usually start from red P or else from white P, which lies higher) and O₂'s fitted energy.", "A real form can lie above another if it is made at high pressure or temperature. DFT can also misrank two forms, as r²SCAN puts rutile above anatase, and hcp Co above bcc.", "In our tests on oxides, the gap in r²SCAN with a U missed measured ones by 0.5 eV on average, and was about as often too wide as too narrow.", "r²SCAN+U can choose the wrong magnetic order, or give one to a crystal that really has none."], "caution": "Some of these results are doubtful; see the notes after them.", "values": {"formation_energy_eV_per_atom": -2.142, "energy_above_hull_meV_per_atom": 15, "band_gap_eV": 3.08, "gap_is_direct": false, "least_direct_gap_eV": 3.11, "density_g_per_cm3": 3.92, "volume_Å3_per_atom": 11.65, "magnetic_order": "ferrimagnetic", "kind_of_order_is_decided_in_this_method": true, "net_moment_μB_per_formula_unit": 0.0, "dimensions_of_bonding": 3, "is_polar": false, "nearest_neighbours_Å": {"P–O": 1.51, "Fe–O": 1.95}, "neighbours": {"Fe1": "6 O (5 at 1.99 to 2.33 and 1 at 2.75 Å) [2 more O at 3.15 to 3.19 Å]", "Fe2": "5 O (2 at 1.95, 1 at 2.07 and 2 at 2.34 Å) [distorted FeO₅ square pyramid]", "Fe3": "5 O at 2.00 to 2.24 Å", "P1 and P2": "4 O at 1.51 to 1.55 Å", "O1, O6 and O7": "1 P at 1.54 to 1.55 Å and 2 Fe (1 at 1.95 to 2.04 and 1 at 2.33 to 2.34 Å)", "O2, O4, O5 and O8": "1 P at 1.53 to 1.55 Å and 2 Fe at 1.95 to 2.24 Å", "O3": "1 P at 1.51 Å and 2 Fe at 2.07 and 2.75 Å"}, "shortest_distances_of_other_pairs_Å": {"Fe–P": 2.87, "Fe–Fe": 3.21}, "lowest_mixture_of_other_formulas": [{"formula": "Fe4O(PO4)2", "space_group": "P2_1/c", "share_of_atoms": 0.577, "formation_energy_eV_per_atom": -2.057, "structure_is_from": "the Materials Project"}, {"formula": "Fe2P2O7", "space_group": "P2_1/c", "share_of_atoms": 0.423, "formation_energy_eV_per_atom": -2.231, "structure_is_from": "the Materials Project"}], "energy_above_that_mixture_meV_per_atom": -11}, "measured": ["Measured at an unlisted temperature: a = 8.883 Å, b = 11.174 Å, c = 6.144 Å and β = 99.35° (Henry et al., Journal of Applied Crystallography, 2003; COD 2300033). The relaxed volume is 0.6% larger. In the measured cell, the relaxed fractional coordinates put every atom within 0.07 Å of its measured place.", "Measured on Fe3(PO4)2 (sarcopside, P21/c): density 3.94 g/cm³ (calculated from X-ray cell).", "Measured: volume 11.57 Å³/atom (diffraction)."], "structure": {"cell": {"a": 8.893, "b": 11.179, "c": 6.181, "beta": 99.75}, "sites": [["Fe", "4e", 0.0717, 0.1169, 0.1283], ["Fe", "4e", 0.2749, 0.0859, 0.6677], ["Fe", "4e", 0.3621, 0.6931, 0.6179], ["P", "4e", 0.0939, 0.6348, 0.891], ["P", "4e", 0.3966, 0.0877, 0.1946], ["O", "4e", 0.0561, 0.2057, 0.6079], ["O", "4e", 0.0746, 0.5617, 0.6746], ["O", "4e", 0.1317, 0.5607, 0.0982], ["O", "4e", 0.2254, 0.7235, 0.8739], ["O", "4e", 0.2747, 0.0878, 0.9832], ["O", "4e", 0.3023, 0.126, 0.3704], ["O", "4e", 0.4663, 0.5385, 0.7378], ["O", "4e", 0.479, 0.6791, 0.3257]], "relaxed_in": "r²SCAN+U (U = 2.5 eV on Fe)", "before_relaxation": {"source": "a measured one from the Crystallography Open Database", "space_group": "P2_1/c", "cell": {"a": 8.883, "b": 11.174, "c": 6.144, "beta": 99.35}, "sites": [["Fe", "4e", 0.0724, 0.1168, 0.1308], ["Fe", "4e", 0.2765, 0.0811, 0.6692], ["Fe", "4e", 0.3631, 0.6939, 0.6221], ["P", "4e", 0.0946, 0.636, 0.889], ["P", "4e", 0.3953, 0.0889, 0.197], ["O", "4e", 0.0537, 0.2035, 0.604], ["O", "4e", 0.076, 0.565, 0.674], ["O", "4e", 0.131, 0.56, 0.098], ["O", "4e", 0.226, 0.7233, 0.881], ["O", "4e", 0.28, 0.09, 0.983], ["O", "4e", 0.302, 0.122, 0.375], ["O", "4e", 0.47, 0.5337, 0.74], ["O", "4e", 0.481, 0.6806, 0.326]]}}, "notes_on_the_results": {"notes": ["Through its 6 O, Fe1 shares edges with 1 Fe and 1 P, and corners with 4 Fe (Fe–O–Fe 111 to 124°) and 4 P. Through its 5 O, Fe2 shares corners with 5 Fe (Fe–O–Fe 105 to 124°) and 5 P. Through its 5 O, Fe3 shares edges with 2 Fe, and corners with 1 Fe (Fe–O–Fe 105°) and 5 P. Through its 4 O, P1 shares corners with 8 Fe. Through its 4 O, P2 shares an edge with 1 Fe, and corners with 6 Fe.", "The crystal lies 15 meV per atom above another structure of this formula, a measured one (COD 9017503) in space group P2_1/c too but with its atoms arranged differently. That structure has a formation energy of −2.156 eV per atom and 11.7 Å³ per atom, and is listed with 26 atoms in its primitive cell. On its own mesh of k-points, that structure's gap is 3.2 eV in r²SCAN+U (a full calculation may find another magnetic order, and a gap that differs by about 1 eV).", "Its opposed Fe moments are equal, as in an antiferromagnet, and it counts as ferrimagnetic only because no symmetry relates their sites.", "Occupations of the d shells' natural orbitals, out of 1 for each spin, with U = 2.5 eV on Fe: Fe1, majority 1.00 × 4, 0.99 and minority 0.99, 0.12, 0.05, 0.04, 0.03; Fe2, majority 1.00 × 4, 0.98 and minority 0.99, 0.12, 0.05 × 2, 0.03; Fe3, majority 1.00 × 4, 0.99 and minority 0.99, 0.11, 0.06, 0.05, 0.03.", "The electrons with a U may settle in several states, and this is the lowest that a search found in this cell.", "The band gap is indirect, from the zone-boundary point k = (0.5, 0, 0) to Γ. Both edges of the gap belong to the spin of the positive moments. The least direct gap within one spin lies at Γ. Here k is in the reciprocal axes of the conventional cell."]}, "run_times": {"relaxation_and_ground_state": ["The learned potential PET-OMat, first guess at the structure, which DFT may not use (52 atoms): 12 s on 4 vCPUs (Intel Xeon).", "r²SCAN+U single point, 5 runs (52 atoms, spin-polarised): from 38 s (12 k-points, light settings) to 2.9 min (72 k-points) on 4 vCPUs, summing to 7.5 min.", "r²SCAN+U single point, 80 runs: from 12 s (52 atoms, 12 k-points, spin-polarised, light settings) to 2.7 min (104 atoms, 36 k-points, spin-polarised) on 16 vCPUs, summing to 55 min.", "r²SCAN+U search for the lowest filling of the orbitals, 2 runs (52 atoms, spin-polarised, light settings): 62 s (6 k-points) and 9.5 min (4 k-points) on 4 vCPUs (Intel Xeon 6975P-C).", "r²SCAN+U relaxation (52 atoms, 20 k-points, spin-polarised, 7 steps): 6 s on one H100 GPU.", "r²SCAN+U single point with band energies, 2 runs (52 atoms, 72 k-points, spin-polarised): 3.4 min (bands at 51 k-points) and 4.5 min (bands at 104 k-points) on 16 vCPUs (Intel Xeon).", "Together these used 18 vCPU-hours and 6 s of an H100."]}}